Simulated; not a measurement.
{"formula": "C10H10N4OS", "space_group": "P-1", "property": "relaxed structure and formation energy", "method": {"name": "r²SCAN+rVV10", "program": "dft", "known_error": "On molecular and organic crystals with hydrogen in our tests, none with a Hubbard U, it put 14 formation energies 0.1 eV per atom below their measured enthalpies, and made volumes 5% too small, on average. Its competing phases and elements may have used any of our builds. Put on one zero, their energies agreed within 0.13 meV per atom in nine of ten, but about one magnetic run in fifty ended in another state."}, "notes": ["The hull is built from a list of measured and predicted phases of these elements, in the same method. Most of those were relaxed by a learned potential and then loosely by DFT, which in a few left the potential's cell as it was.", "The formation energy leaves out zero-point energy, which matters with so much hydrogen, and in our tests those of compounds rich in N–H bonds lay 0.06 to 0.19 eV per atom below their measured enthalpies.", "The cohesive energy is relative to free atoms, and not to free molecules.", "An organic compound can lie far above the hull and still keep, since its bonds change only over high barriers.", "The groups are judged by their atoms' distances, and leave out bonds to metals.", "A label such as C1 counts that element's sites, in the structure's order.", "The formation energy is relative to graphite, H₂ molecules, O₂ molecules, N₂ molecules and orthorhombic S₈.", "Our list of phases has no other structure of this formula, so none was compared.", "In a crystal of molecules, the gap in r²SCAN+rVV10 was typically 35 to 45% narrower than by G₀W₀ in our tests."], "structure": {"cell": {"a": 5.702, "b": 7.647, "c": 12.485, "alpha": 81.31, "beta": 76.36, "gamma": 73.68}, "sites": [["C", "2i", 0.0009, 0.3227, 0.1519], ["C", "2i", 0.0424, 0.6083, 0.7452], ["C", "2i", 0.1437, 0.332, 0.3177], ["C", "2i", 0.17, 0.7666, 0.2122], ["C", "2i", 0.206, 0.7106, 0.1006], ["C", "2i", 0.2221, 0.1989, 0.113], ["C", "2i", 0.2551, 0.801, 0.3729], ["C", "2i", 0.2711, 0.4768, 0.7028], ["C", "2i", 0.3674, 0.2098, 0.279], ["C", "2i", 0.4069, 0.141, 0.1768], ["H", "2i", 0.0239, 0.7342, 0.0797], ["H", "2i", 0.1044, 0.0208, 0.5831], ["H", "2i", 0.1121, 0.383, 0.3979], ["H", "2i", 0.1439, 0.6319, 0.8964], ["H", "2i", 0.2566, 0.1426, 0.0344], ["H", "2i", 0.3046, 0.5665, 0.0972], ["H", "2i", 0.2709, 0.0207, 0.8088], ["H", "2i", 0.3038, 0.4455, 0.6176], ["H", "2i", 0.3159, 0.7909, 0.0401], ["H", "2i", 0.5114, 0.1646, 0.3275], ["O", "2i", 0.3821, 0.9824, 0.8632], ["N", "2i", 0.022, 0.8925, 0.3621], ["N", "2i", 0.0315, 0.1259, 0.7355], ["N", "2i", 0.3502, 0.7151, 0.2753], ["N", "2i", 0.4274, 0.4026, 0.7663], ["S", "2i", 0.3905, 0.8048, 0.4777]], "relaxed_in": "r²SCAN+rVV10", "before_relaxation": {"source": "a measured one from the Crystallography Open Database", "space_group": "P-1", "cell": {"a": 5.768, "b": 7.723, "c": 12.727, "alpha": 84.1, "beta": 77.72, "gamma": 73.36}, "sites": [["C", "2i", 0.0024, 0.3268, 0.1517], ["C", "2i", 0.0459, 0.6061, 0.7454], ["C", "2i", 0.1356, 0.332, 0.3171], ["C", "2i", 0.1745, 0.772, 0.2122], ["C", "2i", 0.2174, 0.7164, 0.0996], ["C", "2i", 0.2227, 0.2033, 0.1131], ["C", "2i", 0.2523, 0.8019, 0.3733], ["C", "2i", 0.2774, 0.4764, 0.7032], ["C", "2i", 0.3573, 0.2099, 0.2791], ["C", "2i", 0.4024, 0.145, 0.1764], ["H", "2i", 0.0608, 0.7519, 0.0741], ["H", "2i", 0.0835, 0.042, 0.5881], ["H", "2i", 0.1056, 0.375, 0.3874], ["H", "2i", 0.1186, 0.6329, 0.8923], ["H", "2i", 0.2518, 0.158, 0.0434], ["H", "2i", 0.2861, 0.5849, 0.0971], ["H", "2i", 0.2952, 0.0077, 0.818], ["H", "2i", 0.3179, 0.4491, 0.6293], ["H", "2i", 0.3336, 0.776, 0.0533], ["H", "2i", 0.479, 0.1702, 0.3227], ["O", "2i", 0.3857, 0.9783, 0.8642], ["N", "2i", 0.0248, 0.8934, 0.361], ["N", "2i", 0.0264, 0.1215, 0.7374], ["N", "2i", 0.3499, 0.7181, 0.2757], ["N", "2i", 0.4248, 0.4001, 0.7656], ["S", "2i", 0.3843, 0.8011, 0.4786]]}}, "values": {"formation_energy_eV_per_atom": -0.051, "energy_above_hull_meV_per_atom": 248, "cohesive_energy_eV_per_atom": 4.88, "band_gap_eV": 2.37, "gap_is_direct": false, "least_direct_gap_eV": 2.58, "density_g_per_cm3": 1.54, "volume_Å3_per_atom": 9.72, "magnetic_order": "none", "covalent_groups_of_non_metals_per_formula_unit": {"C10H10N4OS": 1}, "dimensions_of_bonding": 0, "is_polar": false, "nearest_neighbours_Å": {"H–O": 0.99, "H–N": 1.03, "C–H": 1.08, "C–N": 1.29, "C–O": 1.34, "N–N": 1.36, "C–C": 1.38, "C–S": 1.68}, "neighbours": {"C1, C3, C6 and C9": "1 H at 1.08 to 1.09 Å and 2 C at 1.38 to 1.40 Å (C–C–C 120 to 121°)", "C2": "3 C (2 at 1.40 and 1 at 1.45 Å)", "C4": "2 N at 1.30 and 1.38 Å and 1 C at 1.47 Å", "C5": "3 H at 1.09 Å and 1 C at 1.47 Å", "C7": "2 N at 1.34 and 1.39 Å (103° apart) and 1 S at 1.68 Å", "C8": "1 H at 1.09 Å, 1 N at 1.29 Å and 1 C at 1.45 Å (N–C–C 119°)", "C10": "1 O at 1.34 Å and 2 C at 1.40 Å", "H1, H3, H4, H5, H6, H8, H9 and H10": "1 C at 1.08 to 1.09 Å", "H2": "1 N at 1.03 Å, facing 1 S at 2.29 Å (N–H···S 174°)", "H7": "1 O at 0.99 Å, facing 1 N at 1.76 Å (O–H···N 166°)", "O": "1 H at 0.99 Å and 1 C at 1.34 Å", "N1": "1 H at 1.03 Å, 1 C at 1.34 Å and 1 N at 1.36 Å (C–N–N 114°)", "N2 and N4": "1 C at 1.29 to 1.30 Å and 1 N at 1.36 to 1.37 Å (C–N–N 105 to 119°)", "N3": "1 N at 1.37 Å and 2 C at 1.38 and 1.39 Å", "S": "1 C at 1.68 Å"}, "lowest_mixture_of_other_formulas": [{"formula": "C", "share_of_atoms": 0.333}, {"formula": "(NH4)2S", "space_group": "Fm-3m", "share_of_atoms": 0.247, "formation_energy_eV_per_atom": -0.377, "structure_is_from": "OQMD"}, {"formula": "NH4CH2O2N", "space_group": "Ibam", "share_of_atoms": 0.211, "formation_energy_eV_per_atom": -0.731, "structure_is_from": "the Materials Project"}, {"formula": "C3H6N6", "space_group": "P2_1/c", "share_of_atoms": 0.16, "formation_energy_eV_per_atom": -0.23}, {"formula": "(NH4)2S5", "space_group": "P2_1/c", "share_of_atoms": 0.048, "formation_energy_eV_per_atom": -0.3, "structure_is_from": "the Materials Project"}], "energy_above_that_mixture_meV_per_atom": 248}, "measured": ["Measured at 173 K: a = 5.768 Å, b = 7.723 Å, c = 12.727 Å, α = 84.10°, β = 77.72° and γ = 73.36° (Sarojini et al., Acta Crystallographica E, 2014; COD 2239611). The relaxed volume is 4.6% smaller. In the measured cell, the relaxed fractional coordinates put every atom but H within 0.09 Å of its measured place, and every H within 0.28 Å. A measured place of H is often rough, above all where it was found with X-rays, which hardly see H and put it too near the atom that it is bonded to."], "notes_on_the_results": {"notes": ["DFT reaches this structure both by itself and after a learned potential has taken the relaxation's first steps. No distortion of lower symmetry was looked for, except any that an order of spins or orbitals brings, so the crystal may be unstable against one.", "The strongest bonds, judged by their lengths, form separate C₁₀H₁₀ON₄S groups, and the shortest contact between those is H–N at 1.76 Å. Between atoms other than H it is O–N at 2.74 Å.", "No moments survive from a start with parallel spins.", "The band gap is indirect, from Γ to a point near k = (−0.41, 0.17, 0.14). The least direct gap lies at a point near k = (−0.35, 0.23, 0.21). Here k is in the reciprocal axes of the conventional cell."]}, "run_times": {"relaxation_and_ground_state": ["The learned potential PET-MAD, first guess at the structure, which DFT may not use (52 atoms): 45 s on 4 vCPUs (AMD EPYC).", "r²SCAN+rVV10 single point, 2 runs (52 atoms, spin-polarised): 12 s (24 k-points) and 13 s (18 k-points) on 16 vCPUs (AMD EPYC).", "r²SCAN+rVV10 relaxation, 4 runs (52 atoms): from 10 s (24 k-points, 2 steps) to 31 s (18 k-points, 17 steps) on 16 vCPUs (AMD EPYC), summing to 89 s.", "r²SCAN+rVV10 single point with band energies, 2 runs (52 atoms, 24 k-points): 12 s (bands at 23 k-points) and 20 s (bands at 110 k-points) on 16 vCPUs (AMD EPYC).", "Together these used 42 vCPU-minutes."]}}